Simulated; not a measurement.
{"formula": "Y2NiTe", "space_group": "R3m", "property": "optical response and colour of a metal", "method": {"name": "r²SCAN+rVV10", "program": "dft", "known_error": "In our tests on 21 metals, its reflectance near 633 nm missed the measured one by 4 percentage points in the median, but by 19 to 28 in copper, TiN and AuAl₂, and in an earlier test by 38 in VN."}, "notes": ["The spectrum is that of independent particles, without local fields or spin–orbit coupling. The free electrons' damping isn't calculated, but taken as 0.1 eV. The transitions between bands are smeared by 0.1 eV, and their lifetimes, which would smooth peaks and dips, are left out.", "A reflectance is a flat surface's at normal incidence, and the colour is that of its mirror reflection in daylight. They and ε are means over polarisations. The film is free-standing and has that mean ε, and the sunlight is AM1.5G. The sphere is far smaller than the wavelength, and a value for a range is a mean over photon energy. The dip is the lowest clear local minimum from 390 to 750 nm, and its place is only rough.", "The lowest plasmon is taken as the first energy at which ε₁ rises through zero with an ε₂ under 2, or under 5 if that zero is sharp. The strongest peak of energy loss can lie far higher. Over 8 eV ε₁ often grazes zero, so the plasmon can be many eV wide, and another zero could have counted. Its energy hasn't been tested against measurement."], "values": {"unscreened_plasma_energy_of_free_electrons_eV": 2.3, "least_unscreened_plasma_energy_over_polarisations_eV": 2.19, "polarisation_of_plasmon_and_onset": "none, as they are those of the mean ε", "lowest_plasmon_eV": 14.23, "interband_onset_eV": null, "reflectance_percent": {"450 nm": 39, "550 nm": 34, "633 nm": 37, "650 nm": 37}, "permittivity_at_633_nm": {"ε1": 4.3, "ε2": 10}, "dip_in_reflectance": {"wavelength_nm": 520, "reflectance_percent": 33}, "interband_ε2": {"0.5 eV": 34, "0.75 eV": 33, "1 eV": 22, "1.25 eV": 26, "1.5 eV": 14, "2 eV": 10, "3 eV": 10, "5 eV": 7.4}, "colour_CIELAB": {"L*": 66, "a*": 5, "b*": -3, "C*": 6}, "sunlight_absorbed_by_an_opaque_piece_percent": 54, "daylight_through_a_10_nm_film_percent": 42, "width_of_hyperbolic_range_eV": 0.0, "absorption_of_a_small_sphere_in_water_um2_per_um3": {"400 to 700 nm": 17, "700 to 1350 nm": 8.4}, "mean_interband_ε2_from_800_to_2500_nm": 27}, "structure": {"cell": {"a": 4.089, "c": 21.166}, "sites": [["Y", "3a", 0, 0, 0], ["Y", "3a", 0, 0, 0.1977], ["Ni", "3a", 0, 0, 0.5966], ["Te", "3a", 0, 0, 0.4327]], "relaxed_in": "r²SCAN+rVV10", "starting_structure": "a calculated one from the Alexandria database"}, "ground_state": {"method": "r²SCAN+rVV10", "program": "dft", "energy_above_hull_meV_per_atom": 110, "magnetic_order": "none"}, "notes_on_the_results": {"notes": ["The free electrons' plasma energy is 2.30 eV (2.4 across c and 2.2 along c). The mean ε₁ first rises through zero at 0.32 eV, but with an ε₂ of 34 that is too damped to count as a plasmon. The lowest zero that is sharp, or has little loss, is the plasmon at 14.23 eV.", "Up to 8 eV, the mean ε₂ of the transitions between bands has local peaks of 44 at 0.6 eV, 11 at 3.2 eV and 8.9 at 5.6 eV. It is already over 1 at 0.3 eV, the lowest energy that is looked at, so no onset is given. A clear window, in which it stays under 1 just above the plasmon, is looked for only where the plasmon lies under 5 eV.", "At 633 nm, by axis, ε is 1.8 + 7.8i across c and 9.2 + 16i along c. Depending on the polarisation, it reflects 34% across c and 44% along c, a contrast of 10 points.", "Between 0.5 and 5 eV, a small sphere of it in water absorbs with its most prominent peak at 3.68 eV, where its cross-section for each volume is 45 μm² per μm³ and ε is −1.1 + 8.1i for the polarisation that absorbs most. The sphere's plasmon needs ε₁ near −3.5 and a small ε₂.", "From 4.85 eV to 5.69 eV, ε₁ is negative for one polarisation and positive for another, and that is the widest of several such stretches. But to count as hyperbolic it has to be larger in size than ε₂ in both, and no such range is 0.05 eV wide. Within that stretch it comes nearest at 5.12 eV, where ε is 3.2 + 6.7i across c and −1.3 + 8.3i along c."]}, "run_times": {"this_property": ["r²SCAN+rVV10 single point with independent-particle optics (4 atoms, 578 k-points, 289-point k-mesh for the optics, 73 bands, k·p interpolation between the k-points): 54 s on 4 vCPUs (Intel Xeon)."]}}